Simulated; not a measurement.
{"formula": "Bi2ZnO6", "space_group": "P-31m", "property": "orbital make-up of the electronic states", "method": {"name": "r²SCAN, with Löwdin's projections of the states", "program": "our DFT code", "known_error": "In our tests on 61 crystals, our DFT code and VASP agreed within 0.05 eV on a centre and 1 point on a share nine times in ten, but another choice of orbitals often changes a share by 10 to 60% of itself, and typically moves a centre by 0.1 eV, or by 0.3 for an early metal's d and 0.7 for a metal's p."}, "notes": ["Our DFT code projects the states on free atoms' orbitals, made orthogonal by Löwdin's method, and our own script averages over energy, so counts and shares are approximate.", "A shell's centre is the mean energy of the middle 80% of its filled states, over all its element's atoms, and its marks are the means around their 10% and 90% points. Its count includes its share of the bonds, so a formally empty shell has one too.", "What a shell has below the lowest energy that is counted, as in the 2s bands of N, O and F, is left out, so its count can be short.", "In our tests against measurement (in arXiv:1505.05245 and arXiv:2007.11150), r²SCAN put the d states of Zn and Cd 1.6 to 3.2 eV too high.", "Energies are from the valence-band top, and states are counted down to −12 eV, or −17 for Bi 6s and Zn 3d. A shell may have gaps between its marks, so its centre is a mean and needn't be a level. Weight in a distant band can pull a mark far out, and the centre too.", "The shares of the highest filled and the lowest empty state are means over any states that are degenerate with them. Those within 0.3 eV can differ, since a flatter band nearby can outweigh that state.", "The rest of the states lies in shells that aren't named, such as most elements' outer s, or in no orbital, as between the atoms. Most metals' empty p shells aren't projected on, so their neighbours' counts and shares take in part of that weight.", "These states are calculated without spin–orbit coupling, which would split Bi 6p.", "The remaining notes are on the crystal's structure and ground state.", "The gap of an oxide of Zn, Cd, In or tetravalent Sn in r²SCAN is often half the real one."], "caution": "Some of these results are doubtful; see the notes after them.", "structure": {"cell": {"a": 5.451, "c": 4.469}, "sites": [["Bi", "2c", "1/3", "2/3", 0], ["Zn", "1b", 0, 0, 0.5], ["O", "6k", 0.3397, 0, 0.2492]], "relaxed_in": "r²SCAN", "starting_structure": "a calculated one from the Alexandria database"}, "values": {"filled_shells": {"Bi 6s": {"electrons_per_atom": 1.0, "centre_eV": -8.87, "lower_mark_eV": -9.6, "upper_mark_eV": -7.3}, "Bi 6p": {"electrons_per_atom": 1.1, "centre_eV": -3.87, "lower_mark_eV": -5.3, "upper_mark_eV": -2.1}, "Zn 3d": {"electrons_per_atom": 9.9, "centre_eV": -4.19, "lower_mark_eV": -4.9, "upper_mark_eV": -2.5}, "O 2p": {"electrons_per_atom": 5.0, "centre_eV": -2.1, "lower_mark_eV": -5.4, "upper_mark_eV": -0.3}}, "shares_within_0.3_eV_of_the_valence_band_top_percent": {"O 2p": 97, "Zn 3d": 1, "the rest": 1}, "shares_within_0.3_eV_of_the_conduction_band_bottom_percent": {"O 2p": 41, "Bi 6s": 26, "the rest": 33}, "shares_of_the_highest_filled_state_percent": {"O 2p": 97, "Zn 3d": 2, "the rest": 1}, "shares_of_the_lowest_empty_state_percent": {"O 2p": 32, "Bi 6s": 29, "the rest": 39}}, "ground_state": {"method": "r²SCAN", "program": "our DFT code", "energy_above_hull_meV_per_atom": 162, "magnetic_order": "none"}, "notes_on_the_results": {"notes": ["At the conduction-band bottom the band is so light that few k-points lie near it, so the shares within 0.3 eV of it may be off by 10 points.", "The remaining notes are on the crystal's structure and ground state.", "Another structure of this formula, one built by analogy with a form of Bi₂MgO₆, in space group P4_2/mnm, lies 114 meV per atom below the crystal."]}, "run_times": {"this_property": ["Our DFT code, r²SCAN single point with density of states (9 atoms, 252 k-points, 1,872-point k-mesh for the density of states): 11 s on 16 vCPUs (AMD EPYC)."]}}